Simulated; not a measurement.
{"formula": "Ti6CoRh5", "space_group": "Cmmm", "property": "Bader charges", "method": {"name": "r²SCAN, with Bader's analysis of the density", "program": "our DFT code", "known_error": "In our tests on over 100 crystals, our DFT code's and VASP's mean charges of an element differed by 0.01 e in the median, and by about 0.3 e at most, in perchlorates, where our DFT code's match a calculation with all the electrons."}, "notes": ["Sites are numbered by element in the order of the structure's list, and are given only where an element's atoms differ by 0.05 e or more.", "A Bader charge is not an oxidation state: in a salt it's usually smaller, and in an alloy it also counts how the atoms share the space.", "Our own script averages the atoms' charges, and gives any maximum of the density on a bond between two like atoms of a non-metal or metalloid to those atoms.", "Electrons between the atoms, as in an electride, count as an atom's unless the density has a maximum there.", "The remaining notes are on the crystal's structure and ground state.", "r²SCAN puts the magnetic metals Cr, Fe and Co too low in energy beside many of their compounds, so one that has been made can seem unstable, most of all where that element is among its competing phases.", "r²SCAN can give a metal moments that are too large, or that the real one lacks, and can choose the wrong order."], "values": {"mean_charges_e": {"Ti": 1.42, "Co": -0.87, "Rh": -1.53}, "charges_of_unlike_sites_e": {"Rh1": -1.57, "Rh2": -1.64, "Rh3": -1.4}, "mean_basin_volumes_Å3": {"Ti": 9.7, "Co": 15.6, "Rh": 20.2}}, "structure": {"cell": {"a": 4.236, "b": 12.732, "c": 6.467}, "sites": [["Ti", "4k", 0, 0, 0.2427], ["Ti", "8n", 0, 0.3353, 0.2474], ["Co", "2b", 0.5, 0, 0], ["Rh", "2c", 0.5, 0, 0.5], ["Rh", "4i", 0, 0.1665, 0], ["Rh", "4j", 0, 0.1671, 0.5]], "relaxed_in": "r²SCAN", "starting_structure": "a calculated one from the Alexandria database"}, "ground_state": {"method": "r²SCAN", "program": "our DFT code", "energy_above_hull_meV_per_atom": 25, "magnetic_order": "antiferromagnetic"}, "run_times": {"this_property": ["Our DFT code, r²SCAN single point with Bader charges (24 atoms, 270 k-points, spin-polarised): 2.1 min on 16 vCPUs (AMD EPYC)."]}}